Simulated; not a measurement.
{"formula": "Sc3IrPd2Al3", "space_group": "P-62m", "property": "orbital make-up of the electronic states", "method": {"name": "r²SCAN, with Löwdin's projections of the states", "program": "our DFT code", "known_error": "In our tests on 61 crystals, our DFT code and VASP agreed within 0.05 eV on a centre and 1 point on a share nine times in ten, but another choice of orbitals often changes a share by 10 to 60% of itself, and typically moves a centre by 0.1 eV, or by 0.3 for an early metal's d and 0.7 for a metal's p."}, "notes": ["Our DFT code projects the states on free atoms' orbitals, made orthogonal by Löwdin's method, and our own script averages over energy, so counts and shares are approximate.", "A shell's centre is the mean energy of the middle 80% of its filled states, over all its element's atoms, and its marks are the means around their 10% and 90% points. Its count includes its share of the bonds, so a formally empty shell has one too.", "Energies are from the Fermi level, and states are counted down to −12 eV, or −17 for Sc 3d and Al 3p. A shell may have gaps between its marks, so its centre is a mean and needn't be a level. Weight in a distant band can pull a mark far out, and the centre too.", "Densities of states are of both spins, and are converged to about 5%, except beside narrow peaks and in dips. Those at the Fermi level are averaged over about 0.1 eV, so beside a steep edge they take in its tail.", "The rest of the states lies in shells that aren't named, such as most elements' outer s, or in no orbital, as between the atoms. Most metals' empty p shells aren't projected on, so their neighbours' counts and shares take in part of that weight.", "The d shell of Sc is wide enough to take in part of the neighbours' states, so its weight in the filled states and at the Fermi level can be too high.", "These states are calculated without spin–orbit coupling, which would split Ir 5d."], "structure": {"cell": {"a": 6.671, "c": 4.098}, "sites": [["Sc", "3f", 0.4071, 0, 0], ["Ir", "1a", 0, 0, 0], ["Pd", "2d", "1/3", "2/3", 0.5], ["Al", "3g", 0.7607, 0, 0.5]], "relaxed_in": "r²SCAN", "starting_structure": "a calculated one from the Open Quantum Materials Database"}, "values": {"filled_shells": {"Sc 3d": {"electrons_per_atom": 1.7, "centre_eV": -2.07, "lower_mark_eV": -4.9, "upper_mark_eV": -0.2}, "Ir 5d": {"electrons_per_atom": 8.1, "centre_eV": -3.14, "lower_mark_eV": -4.9, "upper_mark_eV": -1.7}, "Pd 4d": {"electrons_per_atom": 9.3, "centre_eV": -3.8, "lower_mark_eV": -4.6, "upper_mark_eV": -2.8}, "Al 3p": {"electrons_per_atom": 2.4, "centre_eV": -3.12, "lower_mark_eV": -6.4, "upper_mark_eV": -0.4}}, "states_at_the_fermi_level_per_eV_per_atom": 0.61, "mean_states_per_eV_per_atom_in_ranges_from_the_fermi_level": {"−1.5 to 0 eV": 0.51, "−0.3 to 0 eV": 0.77, "0 to 0.3 eV": 0.59, "0 to 1.5 eV": 0.56}, "shares_at_the_fermi_level_percent": {"Sc 3d": 49, "Al 3p": 22, "Pd 4d": 5, "Ir 5d": 5, "the rest": 19}, "states_at_the_fermi_level_per_eV_per_atom_of_its_element": {"Sc 3d": 0.9, "Ir 5d": 0.26, "Pd 4d": 0.14, "Al 3p": 0.4}}, "ground_state": {"method": "r²SCAN", "program": "our DFT code", "energy_above_hull_meV_per_atom": 34, "magnetic_order": "none"}, "notes_on_the_results": {"notes": ["Within 1.5 eV of the Fermi level the density of states, per eV and atom and averaged over about 0.1 eV, is highest (0.89) at +0.50 eV. It stays above half of that from −0.62 to +0.93 eV. Within 1.5 eV of the Fermi level it is lowest (0.28) at −1.25 eV."]}, "run_times": {"this_property": ["Our DFT code, r²SCAN single point with density of states (9 atoms, 324 k-points, 2,304-point k-mesh for the density of states): 20 s on 16 vCPUs (AMD EPYC)."]}}